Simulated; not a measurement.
{"formula": "C8H7Br3N2O3", "space_group": "P-1", "property": "relaxed structure and formation energy", "method": {"name": "r²SCAN+rVV10", "program": "dft", "known_error": "On molecular and organic crystals with hydrogen in our tests, none with a Hubbard U, it put 14 formation energies 0.1 eV per atom below their measured enthalpies, and made volumes 5% too small, on average. Its competing phases and elements may have used any of our builds. Put on one zero, their energies agreed within 0.13 meV per atom in nine of ten, but about one magnetic run in fifty ended in another state."}, "notes": ["DFT took every step of the relaxation. No distortion of lower symmetry was looked for, except any that an order of spins or orbitals brings, so the crystal may be unstable against one.", "The hull is built from a list of measured and predicted phases of these elements, in the same method. Most of those were relaxed by a learned potential and then loosely by DFT, which in a few left the potential's cell as it was.", "The formation energy leaves out zero-point energy, which matters with so much hydrogen, and in our tests those of compounds rich in N–H bonds lay 0.06 to 0.19 eV per atom below their measured enthalpies.", "The cohesive energy is relative to free atoms, and not to free molecules.", "An organic compound can lie far above the hull and still keep, since its bonds change only over high barriers.", "The groups are judged by their atoms' distances, and leave out bonds to metals.", "A label such as C1 counts that element's sites, in the structure's order.", "The formation energy is relative to graphite, H₂ molecules, O₂ molecules, N₂ molecules and solid Br₂.", "Our list of phases has no other structure of this formula, so none was compared.", "In a crystal of molecules, the gap in r²SCAN+rVV10 was typically 35 to 45% narrower than by G₀W₀ in our tests."], "caution": "Some of these results are doubtful; see the notes after them.", "structure": {"cell": {"a": 6.643, "b": 7.725, "c": 11.691, "alpha": 89.77, "beta": 88.91, "gamma": 99.95}, "sites": [["C", "2i", 0.1335, 0.493, 0.1823], ["C", "2i", -0.0446, 0.16, 0.6302], ["C", "2i", -0.115, 0.6444, 0.9118], ["C", "2i", 0.0652, 0.7796, 0.4819], ["C", "2i", 0.1197, 0.324, 0.485], ["C", "2i", 0.1986, 0.4173, 0.38], ["C", "2i", 0.1522, 0.2297, 0.6624], ["C", "2i", 0.1025, 0.7386, 0.9245], ["H", "2i", -0.1699, 0.5826, 0.9938], ["H", "2i", 0.2123, 0.2579, 0.1054], ["H", "2i", -0.0396, 0.4083, 0.8377], ["H", "2i", 0.0774, 0.6465, 0.6985], ["H", "2i", 0.2914, 0.559, 0.1889], ["H", "2i", 0.0083, 0.8651, 0.0507], ["H", "2i", 0.3958, 0.3974, 0.5772], ["O", "2i", 0.1327, 0.8638, 0.0054], ["O", "2i", 0.3791, 0.4921, 0.3729], ["O", "2i", 0.246, 0.7089, 0.8676], ["N", "2i", -0.0693, 0.5844, 0.7073], ["N", "2i", 0.249, 0.327, 0.5754], ["Br", "2i", 0.2422, 0.9842, 0.2817], ["Br", "2i", 0.3034, 0.8314, 0.5659], ["Br", "2i", 0.2809, 0.1955, 0.7986]], "relaxed_in": "r²SCAN+rVV10", "before_relaxation": {"source": "a measured one from the Crystallography Open Database", "space_group": "P-1", "cell": {"a": 7.02, "b": 8.037, "c": 11.59, "alpha": 97.02, "beta": 103.74, "gamma": 102.16}, "sites": [["C", "2i", 0.0028, 0.4224, 0.1713], ["C", "2i", 0.0276, 0.2024, 0.6357], ["C", "2i", 0.0278, 0.7324, 0.9272], ["C", "2i", 0.0425, 0.7733, 0.4835], ["C", "2i", 0.1208, 0.3218, 0.4845], ["C", "2i", 0.1516, 0.3838, 0.3758], ["C", "2i", 0.2286, 0.2799, 0.6724], ["C", "2i", 0.2357, 0.849, 0.9583], ["H", "2i", 0.004, 0.6912, 0.9991], ["H", "2i", 0.0707, 0.2023, 0.0996], ["H", "2i", 0.0987, 0.5146, 0.8541], ["H", "2i", 0.1293, 0.6718, 0.7068], ["H", "2i", 0.1349, 0.4996, 0.1827], ["H", "2i", 0.1624, 0.994, 0.0548], ["H", "2i", 0.4052, 0.4082, 0.5864], ["O", "2i", 0.2675, 0.9895, 0.0367], ["O", "2i", 0.3225, 0.4464, 0.3691], ["O", "2i", 0.3684, 0.8135, 0.9154], ["N", "2i", 0.0114, 0.6301, 0.7156], ["N", "2i", 0.2846, 0.3519, 0.5826], ["Br", "2i", 0.1246, 0.9124, 0.273], ["Br", "2i", 0.3131, 0.8509, 0.5752], ["Br", "2i", 0.4094, 0.2988, 0.8226]]}}, "values": {"formation_energy_eV_per_atom": -0.277, "energy_above_hull_meV_per_atom": 272, "cohesive_energy_eV_per_atom": 4.65, "band_gap_eV": 3.32, "gap_is_direct": true, "least_direct_gap_eV": 3.32, "density_g_per_cm3": 2.35, "volume_Å3_per_atom": 12.84, "magnetic_order": "none", "covalent_groups_of_non_metals_per_formula_unit": {"C8H7Br3N2O3": 1}, "dimensions_of_bonding": 0, "is_polar": false, "nearest_neighbours_Å": {"H–O": 0.97, "H–N": 1.01, "C–H": 1.09, "C–O": 1.21, "C–N": 1.35, "C–C": 1.38, "C–Br": 1.86}, "neighbours": {"C1": "2 H at 1.09 Å (108° apart), 1 N at 1.45 Å and 1 C at 1.52 Å (N–C–C 112°)", "C2 and C4": "2 C at 1.38 to 1.41 Å (106 to 108° apart) and 1 Br at 1.86 Å", "C3": "2 H at 1.10 Å (106° apart) and 2 C at 1.51 and 1.52 Å (C–C–C 112°)", "C5": "1 N at 1.37 Å and 2 C at 1.39 and 1.46 Å", "C6": "1 O at 1.24 Å, 1 N at 1.35 Å and 1 C at 1.46 Å", "C7": "1 N at 1.35 Å, 1 C at 1.38 Å (N–C–C 109°) and 1 Br at 1.86 Å", "C8": "2 O at 1.21 and 1.35 Å (119° apart) and 1 C at 1.51 Å", "H1, H2, H3 and H5": "1 C at 1.09 to 1.10 Å", "H4": "1 N at 1.01 Å, facing 1 O at 2.30 Å (N–H···O 115°)", "H6": "1 O at 0.97 Å, facing 1 Br at 2.56 Å (O–H···Br 164°)", "H7": "1 N at 1.03 Å, facing 1 O at 1.70 Å (N–H···O 161°)", "O1": "1 H at 0.97 Å and 1 C at 1.35 Å", "O2 and O3": "1 C at 1.21 to 1.24 Å", "N1 and N2": "1 H at 1.01 to 1.03 Å and 2 C at 1.35 to 1.45 Å (C–N–C 110 to 122°)", "Br1, Br2 and Br3": "1 C at 1.86 Å"}, "lowest_mixture_of_other_formulas": [{"formula": "NH4Br", "space_group": "P-43m", "share_of_atoms": 0.293, "formation_energy_eV_per_atom": -0.6, "structure_is_from": "the Materials Project"}, {"formula": "C", "share_of_atoms": 0.283}, {"formula": "NH4Br3", "space_group": "Pnma", "share_of_atoms": 0.217, "formation_energy_eV_per_atom": -0.467, "structure_is_by_analogy": true}, {"formula": "CO2", "space_group": "Pa-3", "share_of_atoms": 0.196, "formation_energy_eV_per_atom": -1.384, "structure_is_from": "the Materials Project"}, {"formula": "N2", "space_group": "P4_2/mnm", "share_of_atoms": 0.011, "formation_energy_eV_per_atom": -0.047, "structure_is_from": "the Materials Project"}], "energy_above_that_mixture_meV_per_atom": 272, "lower_form_from_a_second_start": {"space_group": "P-1", "cell": {"a": 4.513, "b": 10.735, "c": 11.936, "alpha": 95.54, "beta": 85.08, "gamma": 99.98}, "sites": [["C", "2i", -0.0268, 0.53, 0.2528], ["C", "2i", -0.1751, 0.3011, 0.6385], ["C", "2i", -0.3472, 0.8985, 0.7951], ["C", "2i", -0.128, 0.8634, 0.6978], ["C", "2i", 0.1939, 0.3659, 0.3591], ["C", "2i", 0.1286, 0.4887, 0.3343], ["C", "2i", -0.0029, 0.337, 0.7304], ["C", "2i", -0.2415, 0.8817, 0.9079], ["H", "2i", 0.051, 0.7217, 0.7689], ["H", "2i", 0.5693, 0.1581, 0.2139], ["H", "2i", -0.3751, -0.002, 0.7952], ["H", "2i", 0.0822, 0.9314, 0.6984], ["H", "2i", 0.3865, 0.5945, 0.4639], ["H", "2i", 0.3506, 0.8711, -0.0275], ["H", "2i", 0.2262, 0.1351, 0.3821], ["O", "2i", 0.0228, 0.8797, -0.0792], ["O", "2i", 0.3613, 0.358, 0.4342], ["O", "2i", 0.5555, 0.8684, 0.9945], ["N", "2i", -0.062, 0.7369, 0.7033], ["N", "2i", -0.2493, 0.4052, 0.6007], ["Br", "2i", -0.1435, 0.7677, 0.1798], ["Br", "2i", 0.2924, 0.8611, 0.4295], ["Br", "2i", 0.2308, 0.5663, 0.865]]}}, "measured": ["The calculation began from the structure of COD 2209300 (Acta Crystallographica E, 2006, doi:10.1107/S1600536806016904).", "Measured: volume 13.27 Å³/atom (273 K, diffraction)."], "notes_on_the_results": {"notes": ["The crystal's relaxation moved far from the starting structure.", "The strongest bonds, judged by their lengths, form separate C₈H₇O₃N₂Br₃ groups, and the shortest contact between those is H–O at 1.70 Å. Between atoms other than H it is O–N at 2.70 Å.", "Started from a learned potential's guess instead, DFT relaxes the crystal into another form, with space group P-1 and 12.29 Å³ per atom, which is 13 meV per atom lower, and which the energy above the hull doesn't count.", "Neighbours in that form: C1 and C7 have 2 C at 1.39 to 1.41 Å (106 to 108° apart) and 1 Br at 1.86 to 1.87 Å. C2 has 1 N at 1.35 Å, 1 C at 1.39 Å (N–C–C 109°) and 1 Br at 1.86 Å. C3 has 2 H at 1.09 and 1.10 Å (106° apart) and 2 C at 1.50 and 1.52 Å (C–C–C 112°). C4 has 2 H at 1.09 Å (108° apart), 1 N at 1.45 Å and 1 C at 1.52 Å (N–C–C 112°). C5 has 1 O at 1.24 Å, 1 N at 1.35 Å and 1 C at 1.46 Å. C6 has 1 N at 1.37 Å and 2 C at 1.39 and 1.46 Å. C8 has 2 O at 1.22 and 1.32 Å (120° apart) and 1 C at 1.50 Å. H1 has 1 N at 1.01 Å, and faces 1 O at 2.37 Å (N–H···O 112°). H2, H3, H4 and H7 have 1 C at 1.09 to 1.10 Å. H5 has 1 N at 1.03 Å, and faces 1 O at 1.72 Å (N–H···O 163°). H6 has 1 O at 0.99 Å, and faces 1 O at 1.67 Å (O–H···O 173°). O1 and O2 have 1 C at 1.22 to 1.24 Å. O3 has 1 H at 0.99 Å and 1 C at 1.32 Å. N1 and N2 have 1 H at 1.01 to 1.03 Å and 2 C at 1.35 to 1.45 Å (C–N–C 110 to 123°). Br1, Br2 and Br3 have 1 C at 1.86 to 1.87 Å.", "In that form the strongest bonds, judged by their lengths, form separate C₈H₇O₃N₂Br₃ groups, and the shortest contact between those is H–O at 1.67 Å. Between atoms other than H it is O–O at 2.66 Å.", "The other values and the later notes are of the crystal, and not of that form.", "No moments survive from a start with parallel spins.", "The band gap is direct, at the zone-boundary point k = (0, 0, 0.5). The conduction bands are as low at a point near k = (−0.04, 0.18, 0.38), to within 0.01 eV. Here k is in the reciprocal axes of the conventional cell."]}, "run_times": {"relaxation_and_ground_state": ["The learned potential PET-MAD, first guess at the structure, which DFT may not use (46 atoms): 63 s on 4 vCPUs (AMD EPYC).", "r²SCAN+rVV10 single point, 2 runs (46 atoms, spin-polarised): 13 s (16 k-points) and 13 s (18 k-points) on 16 vCPUs (AMD EPYC).", "r²SCAN+rVV10 relaxation, unconverged (46 atoms, 16 k-points, 30 steps): 71 s on 16 vCPUs (AMD EPYC).", "r²SCAN+rVV10 relaxation, 6 runs (46 atoms): from 7 s (12 k-points, 2 steps) to 34 s (18 k-points, 13 steps) on 16 vCPUs (AMD EPYC), summing to 2.0 min.", "r²SCAN+rVV10 single point with band energies, 3 runs (46 atoms, 18 k-points): from 10 s (bands at 15 k-points) to 24 s (bands at 88 k-points) on 16 vCPUs (AMD EPYC), summing to 47 s.", "Together these used 75 vCPU-minutes."]}}